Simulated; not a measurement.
{"formula": "Li2BiPuS4", "space_group": "P2/m", "property": "band gap", "method": {"name": "HSE06, without phonons or spin–orbit coupling", "program": "dft", "known_error": "We have no test on such magnets, and in our tests on four magnetic dioxides of actinides HSE06 missed the measured gap by 0.3 eV on average."}, "notes": ["Whether the gap is direct is judged in the zone of the magnetic cell, which is twice as large as the crystal's primitive cell and folds its bands.", "Spin–orbit coupling, which is left out, may narrow this gap.", "In our tests on 266 insulators with bismuth, it took 0.45 eV off the gap in the median, and up to 1.7.", "HSE06 with spin–orbit coupling isn't set up here for magnets.", "The remaining notes are on the crystal's structure and ground state.", "A partly filled 5f shell has several states in r²SCAN, and a calculation can end in one that is up to 0.1 eV per atom above the lowest, with another gap and another ranking of the magnetic orders.", "r²SCAN puts the filled 5f levels of plutonium too high and the empty ones too low, so the real gap may be much wider than r²SCAN's.", "The ground state's two gaps alone don't show whether spin–orbit coupling has inverted the bands.", "r²SCAN can choose the wrong magnetic order, or give one to a crystal that really has none."], "caution": "The crystal's structure or ground state is in some doubt; see the notes after the results.", "structure": {"cell": {"a": 6.657, "b": 4.007, "c": 6.919, "beta": 110.63}, "sites": [["Li", "1a", 0, 0, 0], ["Li", "1f", 0, 0.5, 0.5], ["Bi", "1e", 0.5, 0.5, 0], ["Pu", "1g", 0.5, 0, 0.5], ["S", "2m", 0.2416, 0, 0.7438], ["S", "2n", 0.2447, 0.5, 0.2497]], "relaxed_in": "r²SCAN", "starting_structure": "a calculated one from the Alexandria database"}, "values": {"band_gap_eV": 2.19, "gap_type": "indirect", "least_direct_gap_eV": 2.23, "band_gap_with_spin_orbit_eV": null}, "ground_state": {"method": "r²SCAN", "program": "dft", "energy_above_hull_meV_per_atom": 7, "band_gap_eV": 1.03, "band_gap_with_spin_orbit_eV": 0.55, "magnetic_order": "antiferromagnetic"}, "notes_on_the_results": {"notes": ["The remaining notes are on the crystal's structure and ground state.", "The ground state's moments on plutonium are the spins alone, without the orbital moments that spin–orbit coupling brings. The real moments on plutonium, and their order, may be quite different, or they may vanish."]}, "run_times": {"this_property": ["HSE06 single point with band energies, 2 runs (16 atoms, 3×3×3 k-mesh, bands at 9 k-points, spin-polarised): 5.1 to 6.0 min each on 16 vCPUs.", "PBEsol+U single point, 2 runs (16 atoms, 9 k-points, spin-polarised): 6 to 13 s each on 4 vCPUs (Intel Xeon).", "PBEsol+U search for the lowest filling of the orbitals (16 atoms, 9 k-points, spin-polarised, light settings): 41 s on 4 vCPUs (Intel Xeon).", "Together these used 3.0 vCPU-hours."]}}